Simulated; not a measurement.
{"material": "amorphous Sn₅₀In₁₈Si₁₈Ga₁₄ oxide", "nominal_atomic_percent": {"Ga": 4.93, "In": 6.34, "O": 64.79, "Si": 6.34, "Sn": 17.61}, "how_its_cells_were_made": "The learned potential PET-MAD-S 1.6 cooled 6 melts of about 100 atoms (starting temperature 3200 to 3800 K) at 70 to 84 K/ps, with its pressure corrected to DFT's, to 45% of their starting temperature, and then to 300 K in a few ps. VASP, in r²SCAN+rVV10 without spin, then relaxed each glass's atoms and volume at 0 K. Springs kept the hot anions from pairing. So fast a quench leaves more disorder than a real glass has, and the composition may really crystallise or unmix.", "cell": "Number 2 of 6. One cell's values scatter about the glass's.", "atoms_in_the_cell": {"Ga": 5, "In": 5, "O": 63, "Si": 7, "Sn": 17}, "structure": {"method": "A learned potential's quench, last relaxed in r²SCAN+rVV10 by our DFT code.", "cubic_cell_side_angstrom": 10.79, "positions_angstrom": {"Ga": [[0.71, 8.36, 7.21], [6.22, 2.93, 10.32], [4.4, 10.15, 0.14], [5.76, 0.42, 8.13], [5.67, 7.67, 5.32]], "In": [[4.0, 5.32, 9.48], [3.7, 3.19, 1.31], [1.63, 0.19, 1.34], [2.61, 7.37, 0.9], [1.58, 8.43, 4.32]], "O": [[4.71, 10.61, 1.88], [8.56, 3.59, 7.94], [0.53, 6.77, 1.28], [0.33, 1.61, 2.6], [4.39, 4.88, 2.23], [9.05, 8.18, 1.02], [4.5, 6.95, 10.69], [8.42, 9.55, 3.44], [1.71, 9.55, 6.11], [1.8, 4.1, 2.28], [3.18, 2.58, 8.15], [1.81, 1.68, 5.58], [7.61, 0.83, 7.02], [9.15, 1.32, 9.37], [5.45, 3.18, 6.29], [5.78, 9.44, 7.84], [8.79, 4.98, 5.62], [8.74, 6.65, 7.86], [6.3, 6.93, 6.93], [7.27, 7.29, 4.47], [6.14, 4.84, 8.64], [9.98, 1.88, 7.04], [10.45, 9.78, 7.75], [1.75, 7.05, 7.85], [7.03, 6.99, 9.91], [2.72, 9.41, 0.42], [5.3, 1.61, 3.85], [7.33, 3.97, 3.29], [4.48, 0.54, 6.6], [3.05, 3.67, 4.7], [4.51, 3.55, 10.25], [6.09, 9.83, 5.03], [8.19, 1.29, 4.17], [0.7, 9.72, 2.84], [8.47, 1.3, 1.67], [7.89, 3.72, 10.58], [10.09, 10.72, 5.13], [3.59, 10.51, 4.3], [2.19, 6.22, 5.28], [2.94, 1.58, 2.65], [8.14, 9.58, 9.43], [6.71, 1.87, 8.87], [10.54, 0.35, 0.46], [2.81, 7.33, 2.99], [0.11, 8.39, 10.01], [6.4, 7.25, 1.74], [5.02, 5.9, 4.95], [3.58, 5.3, 7.41], [1.02, 4.61, 7.13], [10.72, 7.6, 5.68], [10.64, 3.58, 4.59], [8.25, 8.81, 6.47], [9.85, 3.99, 1.77], [0.2, 3.3, 10.26], [9.44, 6.5, 3.47], [5.78, 2.26, 1.21], [2.51, 1.68, 10.79], [5.85, 9.15, 10.69], [4.09, 8.49, 5.71], [9.71, 5.92, 10.37], [2.28, 5.52, 10.62], [1.6, 0.55, 8.5], [4.27, 0.49, 9.41]], "Si": [[4.23, 0.65, 3.13], [2.08, 5.82, 6.86], [4.55, 10.03, 5.55], [10.18, 7.37, 0.24], [8.32, 1.89, 8.07], [5.97, 7.6, 0.23], [2.82, 1.37, 9.2]], "Sn": [[8.85, 7.01, 5.75], [8.01, 10.48, 5.39], [8.09, 5.27, 9.25], [0.63, 0.42, 6.65], [3.44, 5.53, 3.78], [9.15, 4.54, 3.55], [9.53, 2.35, 0.35], [6.94, 2.12, 2.82], [7.31, 8.28, 8.24], [9.96, 10.14, 9.65], [8.06, 7.76, 2.66], [9.81, 0.19, 3.08], [5.55, 5.07, 6.72], [3.64, 2.41, 6.23], [1.49, 2.72, 3.77], [0.63, 4.78, 0.7], [10.14, 3.8, 6.58]]}}, "density": {"method": "The volume that VASP's r²SCAN+rVV10 gave after the learned potential's quench.", "known_error": "It was 4% from the measured density (root mean square) in 45 oxide glasses and dense films.", "g_per_cm3": 5.48}, "thermal_conductivity": {"method": "Calculated by the harmonic theory of Allen and Feldman, in r²SCAN+rVV10 without spin, by our plane-wave PAW DFT code. That relaxed the cell's atoms again at its volume, to 0.003 eV/Å, and found its force constants by perturbation theory, at 500 eV and Γ. They were interpolated to 4×4×4 wavevectors, with the long-ranged forces of the Born charges. A mode's diffusivity sums its couplings to the others by the heat flux, and we gave that sum's delta function a Gaussian's standard deviation of 1.2 meV, which is four spacings of the lower half of the modes. The modes have Bose–Einstein statistics, and the structure is frozen at every temperature. Anharmonicity, the long free paths of sound waves, any electrons' heat and a film's interfaces are left out.", "known_error": "It usually reads low, and it failed its check on films. For about 55 bulk oxide glasses at room temperature, it gave a median 0.8 of the measured value, and 0.65 to 1.1 for eight in ten. About a quarter of those were measured as diffusivities, which we multiplied by our own heat capacities. For 19 oxide and nitride films the median was 0.8 too, but that range was 0.5 to 1.6, and it predicted the changes between one laboratory's films no better than assuming none. In–Zn and In–Ga–Zn oxides read 0.45 to 0.75, and no oxide of Hf or Zr could be checked. Other temperatures are nearly unchecked, and the cold values can be much lower still, as Si₃N₄'s was at 100 K.", "at_300_k_w_per_m_k": 0.675, "along_x_y_and_z_at_300_k_w_per_m_k": [0.677, 0.668, 0.678], "by_temperature_w_per_m_k": {"100 K": 0.384, "150 K": 0.502, "200 K": 0.581, "250 K": 0.636, "300 K": 0.675, "400 K": 0.724, "500 K": 0.752, "600 K": 0.768}}, "dielectric_response": {"method": "Perturbation theory in r²SCAN+rVV10 by our DFT code, on a shifted 2×2×2 mesh, with the ions' part from the harmonic modes at Γ. One soft mode can dominate that part in a cell.", "known_error": "These weren't themselves checked against measurements. In 356 oxide cells both constants were a median 2% above those of a method in VASP, whose static constant erred by about 25% against measured oxides. That one was 1.6 to 1.8 times too high for five of nine films with much La or Zr, and only 0.4 to 0.6 of the four highest measured constants, those of Nb₂O₅, SrTa₂O₆, LaLuO₃ and a bismuth borate.", "electronic_dielectric_constant": 3.66, "static_dielectric_constant": 11.8, "mean_born_charges_e": {"Ga": 2.96, "In": 3.33, "O": -1.95, "Si": 3.4, "Sn": 3.97}}, "run_times": ["r²SCAN+rVV10 relaxation, perturbation theory with a field and Allen–Feldman sums in our DFT code (97 atoms): 568 s on 16 vCPUs (AMD EPYC)."]}